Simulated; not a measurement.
{"formula": "Mg2FeSbO6", "space_group": "R3", "property": "piezoelectric response", "method": {"name": "r²SCAN+U (U = 2.5 eV on Fe), from the Berry phases and stresses of strained cells, the Born charges and the vibrations at Γ, at 0 K, with those charges from Berry phases, and with the electronic permittivity in HSE06, in its magnetic order and averaged over that order's domains", "program": "dft", "known_error": "In our tests of r²SCAN on three crystals like wurtzite, d₃₃ was 2 to 20% from the measured one, and a soft crystal's coefficients, or those whose electrons' and atoms' parts largely cancel, can be much further off; none of those tests was on a magnet."}, "notes": ["Perturbation theory here doesn't take r²SCAN with spin, so the electronic permittivity, on which k² and g rest in part, is HSE06's. In our tests HSE06's electronic permittivity was 5% below the measured one in MnO, and 7 to 25% below PBEsol+U's in four oxides.", "The coefficients are the independent ones of one structural domain, in Voigt's notation, with x along a and y in the plane of a and b. e is for a held strain, and d for a free crystal. Both change sign in the inverted crystal.", "The values leave out spin–orbit coupling.", "The remaining notes are on the crystal's structure and ground state.", "In our tests on oxides, the gap in r²SCAN with a U missed measured ones by 0.5 eV on average, and was about as often too wide as too narrow.", "r²SCAN+U can choose the wrong magnetic order, or give one to a crystal that really has none."], "values": {"largest_longitudinal_e_C_per_m2": 0.51, "largest_longitudinal_d_pC_per_N": 2.7, "largest_shear_d_pC_per_N": 5.4, "size_of_hydrostatic_d_pC_per_N": 0.7, "largest_longitudinal_g_mV_m_per_N": 23.1, "largest_thickness_coupling_k2_percent": 0.7, "largest_shear_thickness_coupling_k2_percent": 2.3, "largest_clamped_film_e31f_C_per_m2": 0.49, "largest_harvesting_figure_GPa": 2.2, "e_C_per_m2": {"e11": 0.02, "e14": 0.06, "e15": 0.4, "e22": 0.25, "e31": -0.11, "e33": 0.49}, "d_pC_per_N": {"d11": 0.0, "d14": 0.5, "d15": 4.5, "d22": 1.5, "d31": -0.8, "d33": 2.2}, "elastic_constants_GPa": {"C11": 320, "C12": 126, "C13": 107, "C33": 296, "C44": 94.6, "C14": 8.7, "C15": 3.7}}, "structure": {"cell": {"a": 5.149, "c": 13.811}, "sites": [["Mg", "3a", 0, 0, 0], ["Mg", "3a", 0, 0, 0.4955], ["Fe", "3a", 0, 0, 0.2104], ["Sb", "3a", 0, 0, 0.7038], ["O", "9b", 0.0385, 0.3514, 0.7719], ["O", "9b", 0.042, 0.6813, 0.2741]], "relaxed_in": "r²SCAN+U (U = 2.5 eV on Fe)", "starting_structure": "a calculated one from the Alexandria database"}, "ground_state": {"method": "r²SCAN+U", "program": "dft", "energy_above_hull_meV_per_atom": 16, "magnetic_order": "antiferromagnetic"}, "notes_on_the_results": {"notes": ["The longitudinal e is largest in size along (x, y, z) = (0.00, 0.70, 0.71), at +0.51 C/m². Of that, +0.07 comes from the electrons with the atoms held, and +0.44 from the atoms' shifts, to which the vibration at 245 cm⁻¹ (59% Fe, 21% Sb and 14% O, by kinetic energy) gives +0.24.", "A plate's most nearly longitudinal thickness vibration has a coupling k² of up to 0.7%, with the plate's normal along (x, y, z) = (0.00, 0.74, 0.68). Along it, the static permittivity with the cell held is 13.3, and the stiffness against stretching is 294 GPa. A shear thickness vibration's k² is up to 2.3%, with the normal along (x, y, z) = (−1.00, 0.00, 0.04). Its motion is along (x, y, z) = (0.01, −0.67, 0.74), with an e of 0.47 C/m² in size and a stiffness at zero field of 87.4 GPa. The static permittivity along that normal is 12.0.", "In a film that its substrate holds in the plane, the transverse coefficient e₃₁,f, which is the charge on its faces for a stretch in the plane, is up to 0.49 C/m² in size, with the film's normal along (x, y, z) = (−0.09, 0.87, 0.48). With that normal, e₃₁,f is −0.49 C/m² for a stretch along (x, y, z) = (0.96, −0.04, 0.26), against −0.24 for one across that. Of the −0.49, −0.03 comes from the electrons with the atoms held, and −0.46 from the atoms' shifts, to which the vibration at 245 cm⁻¹ (59% Fe, 21% Sb and 14% O, by kinetic energy) gives −0.41. The harvesting figure e₃₁,f²/ε is up to 2.2 GPa, with the normal along (x, y, z) = (−0.08, 0.90, 0.43), where the film's relative permittivity is 12.7.", "In size, the largest longitudinal d is 2.7 pC/N, along (x, y, z) = (0.00, 0.81, 0.59). The largest voltage coefficient g of a plate with electrodes on its faces, which is d over the free crystal's permittivity, both along its normal, is 23.1 mV m/N, along (x, y, z) = (0.00, 0.86, 0.52). The largest shear coefficient of any cut is 5.4 pC/N in size, with the field along a, and the shear in a plane that contains the field. The hydrostatic coefficient, which is the polarisation that an equal pressure on all sides gives, is 0.7 pC/N in size. For a field along the polar axis, in whichever sense gives the larger result, the least of the three principal strain coefficients is −0.8 pC/N. That is no further from zero than its error of 0.8 pC/N, so its sign isn't settled.", "For comparison, the crystal was relaxed again and calculated wholly in PBEsol, with a U of 3.5 eV on Fe. Its volume there is 0.5% larger. Its gap on the k-mesh is then 2.15 eV. That gives a largest longitudinal e of 0.56 C/m² and d of 3.3 pC/N. That relaxation, and any run in PBEsol with phonons or Berry phases, count in this record's times, but not in its values."]}, "run_times": {"this_property": ["r²SCAN+U finite-difference Γ-point phonons with their ground state (20 atoms, 72 k-points, spin-polarised): 9.6 min on 16 vCPUs (AMD EPYC).", "r²SCAN+U single point with Berry-phase polarisation, 74 runs (20 atoms, spin-polarised): from 15 s (100 k-points) to 39 s (144 k-points) on 16 vCPUs, summing to 35 min.", "HSE06 single point (20 atoms, 24 k-points, spin-polarised): 35 s on 16 vCPUs (AMD EPYC).", "HSE06 DFPT permittivity and Born charges with their ground state (20 atoms, 24 k-points, further k-points of its own for the field's response, spin-polarised): 4.0 min on 32 vCPUs (AMD EPYC).", "PBEsol+U single point, 2 runs (20 atoms, spin-polarised): 17 s (54 k-points) and 76 s (192 k-points) on 4 vCPUs (Intel Xeon 6975P-C).", "PBEsol+U relaxation (20 atoms, 54 k-points, spin-polarised, 5 steps): 48 s on 4 vCPUs (Intel Xeon 6975P-C).", "PBEsol+U single point with band energies (20 atoms, 192 k-points, bands at 133 k-points, spin-polarised): 2.1 min on 4 vCPUs (Intel Xeon 6975P-C).", "PBEsol+U single point with band energies (20 atoms, 192 k-points, bands at 29 k-points, spin-polarised): 4 s on one H100 GPU.", "PBEsol+U DFPT Γ-point phonons, permittivity and Born charges with their ground state (20 atoms, 72 k-points, further k-points of its own for the field's response, spin-polarised): 2.6 min on 16 vCPUs (AMD EPYC).", "PBEsol+U single point with Berry-phase polarisation, 13 runs (20 atoms, 100 k-points, spin-polarised): 11 to 14 s each on 16 vCPUs, summing to 2.8 min.", "Together these used 16 vCPU-hours and 4 s of an H100."]}}